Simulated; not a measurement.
{"formula": "Sr3Ta2VO9", "space_group": "P-3m1", "property": "lattice thermal conductivity", "of": {"temperature_K": 300}, "method": {"name": "harmonic phonons by finite displacements in r²SCAN+U", "program": "Our DFT code for the forces and phonopy 4.13 for the interpolation, with our own scripts for the force constants and sums", "known_error": "In our tests of r²SCAN, 11 of 136 crystals with a measured structure had an imaginary mode, and in 7 crystals whose lowest mode was at 20i to 73i cm⁻¹, VASP's lay within 9 cm⁻¹ of it."}, "notes": ["Its magnetic state has less symmetry than its space group, as has any distortion that comes with it, which can split modes, and where it makes two kinds of one named point, the softer is listed.", "The values leave out spin–orbit coupling.", "The remaining notes are on the crystal's structure and ground state.", "In our tests on oxides, the gap in r²SCAN with a U missed measured ones by 0.5 eV on average, and was about as often too wide as too narrow.", "r²SCAN+U can choose the wrong magnetic order, or give one to a crystal that really has none."], "caution": "Some of these results are doubtful; see the notes after them.", "structure": {"cell": {"a": 5.664, "c": 6.97}, "sites": [["Sr", "1a", 0, 0, 0], ["Sr", "2d", "1/3", "2/3", 0.3393], ["Ta", "2d", "1/3", "2/3", 0.8236], ["V", "1b", 0, 0, 0.5], ["O", "3e", 0.5, 0, 0], ["O", "6i", 0.1694, 0.8306, 0.6724]], "relaxed_in": "r²SCAN+U (U = 1 eV on V)", "starting_structure": "a calculated one from the Alexandria database"}, "values": {"conductivity_W_per_m_K": null}, "ground_state": {"method": "r²SCAN+U", "program": "our DFT code", "energy_above_hull_meV_per_atom": 0, "magnetic_order": "antiferromagnetic"}, "notes_on_the_results": {"notes": ["No conductivity was calculated, since the Boltzmann equation needs every phonon to be real.", "There are imaginary modes at 3 of the 6 wavevectors that were calculated. The lowest calculated mode is 124i cm⁻¹ at A. It has 100% of its kinetic energy on O. O moves furthest. So the crystal would distort at 0 K, unless zero-point motion prevents it. Heat can make such a structure stable, which harmonic phonons can't show.", "The remaining notes are on the crystal's structure and ground state.", "The lowest calculated mixture of competing phases rests on the fitted energy of V, with which that metal's compounds are usually off by 0.1 eV for each of its atoms, and seldom by over 0.3. Alloys and other metal-rich compounds of V are left out in r²SCAN+U, and one of them might lower the mixture.", "A non-collinear magnetic order, of which none was calculated, is likely to be lower."]}, "run_times": {"this_property": ["Our DFT code, r²SCAN+U single point, 131 runs (spin-polarised): from 40 s (30 atoms, 144 k-points) to 2.4 min (60 atoms, 72 k-points) on 16 vCPUs, summing to 3.4 h.", "Our DFT code, PBEsol+U single point (30 atoms, 24 k-points, spin-polarised): 25 s on 4 vCPUs (AMD EPYC).", "Our DFT code, PBEsol+U single point, 2 runs (30 atoms, spin-polarised): 21 s (96 k-points) and 26 s (128 k-points) on 16 vCPUs (AMD EPYC).", "Our DFT code, PBEsol+U relaxation (30 atoms, 48 k-points, spin-polarised, 6 steps): 23 s on 16 vCPUs (AMD EPYC).", "Our DFT code, PBEsol+U single point with band energies, 2 runs (30 atoms, 96 k-points, spin-polarised): 35 s (bands at 46 k-points) and 58 s (bands at 117 k-points) on 16 vCPUs (AMD EPYC).", "Our DFT code, PBEsol+U DFPT permittivity and Born charges with their ground state (30 atoms, 72 k-points, further k-points of its own for the field's response, spin-polarised): 1.9 min on 16 vCPUs (AMD EPYC).", "phonopy, phonon spectrum and thermal properties from given force constants (15 atoms): 6 s on 4 vCPUs (AMD EPYC).", "phonopy, phonon density of states from given force constants (15 atoms): 3 s on 4 vCPUs (AMD EPYC).", "Together these used 56 vCPU-hours."]}}